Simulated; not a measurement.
{"formula": "Hf2RhAg3", "space_group": "P4mm", "property": "a calculation that gave no result", "of": {"calculation": "magnetocrystalline anisotropy", "settings": {"functional": "r2SCAN", "self-consistent": false}}, "method": {"name": "magnetocrystalline anisotropy, for the crystal as relaxed in r²SCAN", "program": "dft"}, "caution": "The crystal's structure or ground state is in some doubt; see the notes after the results.", "structure": {"cell": {"a": 3.469, "c": 8.867}, "sites": [["Hf", "1a", 0, 0, 0], ["Hf", "1b", 0.5, 0.5, 0.4753], ["Rh", "1a", 0, 0, 0.3357], ["Ag", "1a", 0, 0, 0.6627], ["Ag", "1b", 0.5, 0.5, 0.1607], ["Ag", "1b", 0.5, 0.5, 0.8229]], "relaxed_in": "r²SCAN", "starting_structure": "a calculated one from the Open Quantum Materials Database"}, "ground_state": {"method": "r²SCAN", "program": "dft", "energy_above_hull_meV_per_atom": 98, "magnetic_order": "antiferromagnetic", "kind_of_order_is_decided_in_this_method": false}, "notes_on_the_results": {"notes": ["The anisotropy is not settled, since the spins' response to spin–orbit coupling could not be solved.", "The remaining notes are on the crystal's structure and ground state.", "The magnetic order is undecided, since the lowest states are too close to rank with confidence. DFT often gives a metal weak moments that the real one lacks, so this one's may not be real."]}, "run_times": {"this_calculation": ["r²SCAN single point with force-theorem magnetic anisotropy, stopped by an error (12 atoms, 363 k-points, spin-polarised): 3.9 min on 16 vCPUs (Intel Xeon)."]}}